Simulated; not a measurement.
{"guest": "N", "face": "Nb(110)", "about": "N in place of Nb, from the face inwards. That bears on whether it gathers at the face of a growing film of Nb, or is buried in it.", "method": "Plane-wave PAW DFT in VASP 6.6.1, with its usual datasets at 450 eV. rev-vdW-DF2 made the structures, from the proposals of the learned potential PET-MAD. RPBE, BEEF-vdW and r²SCAN+rVV10 are single points on those, with all lengths scaled to each one's own lattice. The face is an ideal one, in a small cell with no other defect, and energies are electronic unless they say otherwise. The slab is Nb48, 11.6 Å thick with its lowest 16 atoms held, in a cell of 0.61 nm² by 25.1 Å. Its k-mesh is 3×3 for structures and 4×4 shifted for energies, which are extrapolated from a Gaussian smearing of 0.2 eV, and have a dipole correction. The slab's runs have no spin, and each state was tested for a magnet from one start in rev-vdW-DF2. Against rev-vdW-DF2's, lengths are +1.2% in RPBE, +0.8% in BEEF-vdW, +0.1% in r²SCAN+rVV10. The guest is counted from NH3 less 3/2 H2, in the gas, and the atom that it replaces from solid Nb.", "search": "One Nb atom was replaced in each of 3 of its planes. At each site, PET-MAD relaxed 32 starts up to 1.5 Å off the site, and DFT the lowest one or two that stayed within 2.4 Å of it and left the other atoms on theirs. Any structure in which whole planes of the film had slid was set aside, even if lower, since these values are for the unfaulted film. The guest may be lower between the atoms, on top of the face, or where a neighbour has filled the site, none of which is sought here, and nor is any barrier.", "known_errors": ["Our check against measurements, mostly quoted ones, had only lone atoms in pure metals, with no halogen and only two on a lattice site. It added the interstitials' zero-point energies. For the deepest H's energy against the enthalpy of solution in the bulk, in 14 cases (H), rev-vdW-DF2 was off by a mean 0.11 eV (24% of their mean size), and by 21% in the changes between them, which met our mark. The first figure is 42% in RPBE, 52% in BEEF-vdW and 23% in r²SCAN+rVV10. For the face's state against the deepest, beside the enthalpy of segregation, in 15 cases (C, S, Si and H), rev-vdW-DF2 was off by a mean 0.29 eV (23% of their mean size), and by 56% in the changes between them, which missed our mark. The first figure is 25% in RPBE, 25% in BEEF-vdW and 30% in r²SCAN+rVV10. Those on a lattice site were off by 0.70 eV (50%) and 0.75 eV (79%), against measurements that we had marked beforehand as weak.", "In random samples, the differences between a case's states and tops moved by a mean 0.01 eV (1% of their mean size) and at most 0.10 eV, in 174 cases, with two more k-points each way in rev-vdW-DF2. Lone atoms' formation energies then moved by a mean 0.01 eV (1% of their mean size) and at most 0.14 eV, in 171 cases. The Bader charges' grid wasn't tested.", "Our DFT code, a second code with its own datasets, differed on the energies between states and tops by a mean 0.02 eV (1% of their mean size) and at most 0.14 eV, in 122 cases, and in r²SCAN+rVV10 by a mean 0.02 eV (1% of their mean size) and at most 0.15 eV, in 122 cases. It didn't repeat the formation energies.", "On lattice sites, a larger slab moved those differences in rev-vdW-DF2 by a mean 0.11 eV (13% of their mean size) and at most 0.53 eV, in 18 cases, and the formation energies by a mean 0.09 eV (5% of their mean size) and at most 0.59 eV, in 20 cases.", "Between the atoms, a larger slab moved those differences in rev-vdW-DF2 by a mean 0.08 eV (4% of their mean size) and at most 0.37 eV, in 9 cases, and the formation energies by a mean 0.05 eV (4% of their mean size) and at most 0.20 eV, in 9 cases.", "With three times the starts, on the same potential, 1 of 119 states and 1 of 15 tops were new or over 0.05 eV lower."], "sites": [{"site_under_the_outermost_atoms_Å": 0.0, "the_guest_lies": "beside or over the vacancy, rather than in it", "formation_energy_eV": {"rev-vdW-DF2": -0.54, "RPBE": -0.12, "BEEF-vdW": -0.32, "r²SCAN+rVV10": -0.57, "range": "0.45 eV, 116% of their mean size", "signs": "agree"}, "energy_over_that_at_4.6_Å_eV": {"rev-vdW-DF2": -1.25, "RPBE": -1.22, "BEEF-vdW": -1.33, "r²SCAN+rVV10": -1.27, "range": "0.11 eV, 9% of their mean size", "signs": "agree"}, "in_rev-vdW-DF2": {"move_off_the_site_Å": 1.36, "height_over_the_clean_face's_outermost_atoms_Å": -0.87, "nearest_neighbours_Å": {"Nb": [2.1, 2.1, 2.18, 2.18, 2.18]}, "bader_charge_e": -1.52, "largest_move_of_a_film_atom_Å": 0.3, "it_and_its_neighbours_Å": "N 0.00 0.00 -0.87; Nb -0.57 1.86 -0.09; Nb 1.95 0.08 -0.09; Nb 0.85 1.20 -2.48; Nb 0.64 -1.73 -2.04; Nb -1.84 0.03 -2.04"}}, {"site_under_the_outermost_atoms_Å": 2.2, "the_guest_lies": "beside or over the vacancy, rather than in it", "formation_energy_eV": {"rev-vdW-DF2": 0.94, "RPBE": 1.31, "BEEF-vdW": 1.24, "r²SCAN+rVV10": 0.92, "range": "0.39 eV, 35% of their mean size", "signs": "agree"}, "energy_over_that_at_4.6_Å_eV": {"rev-vdW-DF2": 0.23, "RPBE": 0.2, "BEEF-vdW": 0.23, "r²SCAN+rVV10": 0.22, "range": "0.03 eV, 14% of their mean size", "signs": "agree"}, "in_rev-vdW-DF2": {"move_off_the_site_Å": 1.62, "height_over_the_clean_face's_outermost_atoms_Å": -1.17, "nearest_neighbours_Å": {"Nb": [2.08, 2.08, 2.12, 2.13, 2.13]}, "bader_charge_e": -1.53, "largest_move_of_a_film_atom_Å": 0.5, "it_and_its_neighbours_Å": "N 0.00 0.00 -1.17; Nb -1.89 -0.10 -0.32; Nb 0.53 -1.82 -0.32; Nb 0.83 1.17 0.38; Nb -0.63 1.76 -2.19; Nb 1.87 -0.01 -2.19"}}, {"site_under_the_outermost_atoms_Å": 4.6, "the_guest_lies": "beside or over the vacancy, rather than in it", "formation_energy_eV": {"rev-vdW-DF2": 0.71, "RPBE": 1.11, "BEEF-vdW": 1.01, "r²SCAN+rVV10": 0.7, "range": "0.41 eV, 46% of their mean size", "signs": "agree"}, "in_rev-vdW-DF2": {"move_off_the_site_Å": 1.6, "height_over_the_clean_face's_outermost_atoms_Å": -4.6, "nearest_neighbours_Å": {"Nb": [2.12, 2.12, 2.13, 2.13, 2.13]}, "bader_charge_e": -1.53, "largest_move_of_a_film_atom_Å": 0.43, "it_and_its_neighbours_Å": "N 0.00 0.00 -4.60; Nb -0.01 0.01 -6.72; Nb -1.73 1.22 -4.60; Nb -0.03 0.02 -2.48; Nb -1.26 -1.72 -4.60; Nb 1.20 1.76 -4.60"}}], "doubts": ["Some of these results are doubtful; see the notes after them."], "notes_on_the_results": {"doubts": ["The state at 2.2 Å isn't the lowest that was found. A structure with one of the film's atoms moved by over 1.5 Å lies 1.63 eV lower, in rev-vdW-DF2 on the structures' mesh, and such structures weren't sought for themselves."]}, "run_times": ["rev-vdW-DF2 single points on a crystal at several volumes in VASP (1 atoms): 382 s on 16 vCPUs (AMD EPYC).", "RPBE single points on a crystal at several volumes in VASP (1 atoms): 25 s on 16 vCPUs (Intel Xeon).", "BEEF-vdW single points on a crystal at several volumes in VASP (1 atoms): 380 s on 16 vCPUs (AMD EPYC).", "r²SCAN+rVV10 single points on a crystal at several volumes in VASP (1 atoms): 96 s on 16 vCPUs (AMD EPYC).", "a search with the learned potential PET-MAD, 4 runs (48 atoms): 35 to 98 s each on 16 vCPUs (AMD EPYC, Intel Xeon).", "rev-vdW-DF2 relaxation of a slab in VASP, with the learned potential PET-MAD choosing the steps, 9 runs (48 atoms): 1,000 to 2,491 s each on 16 vCPUs (AMD EPYC, Intel Xeon).", "rev-vdW-DF2 single point on a slab in VASP, with Bader's charges by critic2, 5 runs (48 atoms): 692 to 1,199 s each on 16 vCPUs (AMD EPYC, Intel Xeon).", "RPBE, BEEF-vdW and r²SCAN+rVV10 single points on a slab in VASP, 4 runs (48 atoms): 3,928 to 4,553 s each on 16 vCPUs (AMD EPYC).", "rev-vdW-DF2 test for spin in VASP, 4 runs (48 atoms): 1,581 to 1,740 s each on 16 vCPUs (AMD EPYC, Intel Xeon).", "rev-vdW-DF2 relaxation of a molecule, and its single points in four functionals, in VASP, 2 runs (2 to 4 atoms): 132 to 197 s each on 16 vCPUs (AMD EPYC, Intel Xeon)."]}